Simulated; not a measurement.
{"formula": "C2H3KN8O2", "space_group": "P-1", "property": "lattice thermal conductivity", "of": {"temperature_K": 300}, "method": {"name": "the phonons' Boltzmann equation with three-phonon, four-phonon and isotope scattering, and wave-like tunnelling between branches, on forces from r²SCAN+rVV10", "program": "The DFT code, phono3py 4.13 and FourPhonon 1.3, with our own scripts for the force constants", "known_error": "In our tests near 300 K, some in PBEsol, crystals that were too anharmonic for this method or had imaginary modes came out at 0.3 to 4 times the measured value."}, "notes": ["An element's sites are numbered in the order in which the structure lists them.", "Wavevectors q are in the reciprocal axes of the conventional cell.", "The remaining notes are on the crystal's structure and ground state.", "The gap in r²SCAN+rVV10 is typically 20 to 30% too narrow, by our tests."], "caution": "Some of these results are doubtful; see the notes after them.", "structure": {"cell": {"a": 4.584, "b": 6.789, "c": 11.375, "alpha": 83.32, "beta": 86.68, "gamma": 74.77}, "sites": [["K", "2i", 0.0827, 0.2133, 0.1132], ["C", "2i", 0.411, 0.7886, 0.5309], ["C", "2i", 0.4933, 0.2531, 0.6771], ["O", "2i", 0.2426, 0.3794, 0.8863], ["O", "2i", 0.3624, 0.8191, 0.0261], ["N", "2i", 0.2197, 0.3715, 0.6593], ["N", "2i", 0.2294, 0.8797, 0.616], ["N", "2i", 0.3312, 0.3339, 0.4262], ["N", "2i", 0.3304, 0.8239, 0.4141], ["N", "2i", 0.3581, 0.3183, 0.3092], ["N", "2i", 0.364, 0.8109, 0.2178], ["N", "2i", 0.3823, 0.808, 0.7156], ["N", "2i", 0.4981, 0.2544, 0.8805], ["H", "2i", 0.0889, 0.4284, 0.7281], ["H", "2i", 0.1218, 0.9282, 0.3951], ["H", "2i", 0.1439, 0.4061, 0.5751]], "relaxed_in": "r²SCAN+rVV10", "starting_structure": "a measured one from the Crystallography Open Database"}, "values": {"conductivity_W_per_m_K": null}, "ground_state": {"method": "r²SCAN+rVV10", "program": "dft", "energy_above_hull_meV_per_atom": 365, "magnetic_order": "none"}, "notes_on_the_results": {"notes": ["The conductivity isn't settled, since the calculation gives its phonons a mean width of 10.0% of their frequencies, which is too wide for the method, whose limit is 8%. That width may be the method's error, since the crystal has stiff bonds, with phonons up to 3596 cm⁻¹, and where such bonds swing, as in a molecular ion, this method can overstate four-phonon scattering. Without four-phonon scattering, whose calculated rates are unsure once they are so high, the mean width would be 2.2%. The fitted force constants give no imaginary phonon.", "The solution itself came to 1.04 W/(m K), as a mean over directions. That and the figures below may be far off, and count as no values. In our tests, crystals that were too anharmonic mostly came out at 0.4 to 0.9 times their measured conductivities, but CuI at 4 times. The force constants were fitted to the forces in 142 randomly displaced supercells, with Born charges found by perturbation theory with r²SCAN.", "By direction, the solution came to 1.09 W/(m K) along a, 0.71 along b and 1.12 along c, and its principal values are 0.55, 1.11 and 1.46. The lowest lies 25° from b.", "The heat capacity is 1.83 MJ/(m³ K). In displacements as large as classical thermal motion's, the cubic forces are 11% of the harmonic ones. The strongest bonds set that figure, which says little of a loosely held atom. Over all the modes, most of which carry little heat, the phonons' widths are on average 10.0% of their frequencies, and would be 2.2% without four-phonon scattering. Four-phonon collisions make 36% of the scattering of those that carry the heat.", "Half of the heat is carried by phonons below 40 cm⁻¹, and nine tenths below 96, in a spectrum that reaches 3596 and whose widest gap runs from 1674 to 2888. Half is carried by free paths of over 8.0 nm, in modes that hold 0.73% of the heat capacity. Half is carried by phonons that are faster than 2.4 km/s, and half by those that live longer than 3.1 ps. These medians follow whichever modes still carry the heat, so more scattering can raise them. Those figures are of the mean over directions. In the worst one, half of the heat is carried by modes that hold 0.42% of the heat capacity, and the carriers' velocities have a median component that way of 1.5 km/s, and their lifetimes a median of 4.0 ps. In the best, those are 0.26%, 2.6 km/s and 3.2 ps.", "By frequency, in steps of 20 cm⁻¹ from zero, the shares of the heat are 19, 31, 21, 12, 9, 2 and 2%, with 4% above 140. By branch, counted from the lowest at each wavevector, the first 6 carry 32, 25, 17, 6, 3 and 4%, and the other 90 together 14%.", "These are the 8 modes with the largest shares of the heat on this mesh of 189 wavevectors, each with its number of equivalent wavevectors, its frequency, speed and lifetime, and their joint share: branch 1 at q = (0, 1/7, 0), ×2, 16 cm⁻¹, 2.8 km/s, 37 ps, 8.7%; branch 3 at q = (0, 1/7, 0), ×2, 35 cm⁻¹, 5.7 km/s, 4.5 ps, 4.5%; branch 3 at q = (1/9, 0, 0), ×2, 44 cm⁻¹, 5.4 km/s, 3.1 ps, 3.3%; branch 2 at q = (1/9, 0, 0), ×2, 26 cm⁻¹, 3.1 km/s, 8.4 ps, 3.0%; branch 2 at q = (1/9, 1/7, 0), ×2, 20 cm⁻¹, 2.6 km/s, 12 ps, 2.8%; branch 3 at q = (1/9, 1/7, 0), ×2, 34 cm⁻¹, 3.3 km/s, 6.2 ps, 2.4%; branch 1 at q = (0, 0, 1/3), ×2, 16 cm⁻¹, 1.8 km/s, 14 ps, 2.3%; branch 1 at q = (1/9, 1/7, 0), ×2, 20 cm⁻¹, 3.1 km/s, 5.8 ps, 2.0%. The modes nearest Γ also stand for the longer waves that the mesh misses, so their shares, and those of the lowest frequencies, depend on the mesh. The four-phonon rates are sampled at random, so the lifetime and share of a mode that is scattered mostly that way can be far off.", "It would be 54% higher without four-phonon scattering, the same with one isotope of each element, and the same by relaxation times. Tunnelling between modes gives 42% of it, or 0.44 W/(m K), which is left out of the shares of the heat above. Our own correction for the longest sound waves, which phono3py's mesh samples poorly, gives 10% of the conductivity. In grains of 100 nm, whose walls scatter every phonon, it is 0.95 W/(m K), or 91% as much. That includes 0.44 W/(m K) of tunnelling, which was calculated again with the walls' scattering added to the modes' widths. Of the heat in those grains, tunnelling aside, half is carried below 44 cm⁻¹ and nine tenths below 100, and the lowest three branches carry 70%. With tunnelling, the conductivity within such a grain is 0.97 W/(m K) along a, 0.63 along b and 1.08 along c. Tunnelling isn't calculated again for the mean values without four-phonon scattering and with one isotope of each element, but is held at 0.44 W/(m K).", "By the fitted force constants, the lowest optical mode at Γ is 63 cm⁻¹, moving the atoms mostly along b, with 41% of its kinetic energy on N, 34% on O (25% on O2) and 16% on K; and the lowest mode of the waves that double the cell, at q = (0, 0, 1/2), is 24 cm⁻¹, with 34% of its kinetic energy on N (12% on N8), 32% on O (19% on O2 and 14% on O1) and 31% on K. Under 40 cm⁻¹ the fit can be off by tens of cm⁻¹, and can hide a weak instability. A mode can be low because its atoms are heavy, so these shares needn't show which atom is held most loosely.", "At 300 K its phonons are strongly damped. Heat then also shifts their frequencies, which is left out, and can change the value by a third or more. The widths and the four-phonon share may be too high, and the conductivity too low, since the crystal has stiff bonds, with phonons up to 3596 cm⁻¹, and where such bonds swing, as in a molecular ion, this method can overstate four-phonon scattering. Hydrogen's zero-point motion is large, and its effect on the force constants is left out. In our test, r²SCAN gave LiH 1.5 times its measured conductivity, and NaH 3 times a pressed pellet's.", "In its harmonic spectrum, by frozen waves, a mode at Γ or on the zone's boundary is too soft, beside the calculation's noise, to be sure of its frequency or that it's real.", "The remaining notes are on the crystal's structure and ground state.", "Its volume ends 5% smaller than in the measured structure from which it began."]}, "run_times": {"this_property": ["Drawing of randomly displaced supercells: 6 s on 4 vCPUs (AMD EPYC).", "r²SCAN+rVV10 single point, 146 runs: from 3 s (96 atoms, 3 k-points) to 41 s (160 atoms, 6 k-points) on 16 vCPUs, summing to 28 min.", "r²SCAN DFPT permittivity and Born charges with their ground state (32 atoms, 48 k-points, further k-points of its own for the field's response): 17 s on 16 vCPUs (AMD EPYC).", "phono3py and FourPhonon, phonon Boltzmann transport with three-phonon scattering and randomly sampled four-phonon processes, after a fit of force constants to given forces (32 atoms, 189 three-phonon q-points): 25 min on 32 vCPUs (AMD EPYC).", "Together these used 21 vCPU-hours."]}}